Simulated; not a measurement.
{"material": "amorphous Sc₀.₆Ti₀.₄O₁.₇ on Si", "family": "amorphous insulators on silicon, germanium and other cubic channels", "design": {"channel": "Si", "host": "Sc", "guest": "Ti", "share": 0.4, "nitrogen": 0}, "what": "one cell of amorphous Sc₀.₆Ti₀.₄O₁.₇", "formula": "Sc24Ti16O68", "method": "Quenched from the melt with the learned potential PET-MAD, which also gave the vibrations, and relaxed with its cell in r²SCAN (our DFT code). The gap with vibrations is from one snapshot, so its difference from the gap at rest is noisy. A gap is at Γ. It passes over one filled level for every 20 anions, and up to as many empty ones that are spread over fewer than ten atoms. The optical permittivity is from r²SCAN in VASP.", "check_against_measurements": {"summary": "This method failed its check, against internal photoemission from one group on 12 channels and photoemission from seven groups on silicon. Between channels, a change in the insulator's conduction edge over the channel's valence edge was 0.68 eV off (root mean square), where 0.5 was allowed and predicting no change gives 0.70. A change of insulator was 0.69 eV off for electrons, against 0.64, and 0.87 for holes, against 0.92. Without silica, both were about twice as far off as predicting no change. Against internal photoemission, the conduction edges of insulators other than silica lay 0.5 eV too low on silicon, on average, and 0.5 eV too high on germanium. Barriers for holes were 0.7 eV too high on average, and Al₂O₃'s and HfO₂'s on silicon 0.9 to 2.3 eV too high. Nine of the alloy channels weren't compared, SiGe among them. The channel's gap, which the barrier for electrons subtracts, is unchecked, as are the density, the permittivity and the bonds.", "properties": {}}, "caveats": ["By our own rule, a cell is partly crystallised if its cations' strongest Bragg peak is over half a perfect crystal's. Glassy ones have 0.15 to 0.4 of it, and some lie between.", "The hybrid's gaps of these glasses can miss those of real films by about 2 eV either way. Silica's is 9.9 eV against a measured 8.9 (Afanas'ev and Stesmans, 2000)."], "quench_ps": 14.1, "partly_crystallised": false, "density_g_cm3": 3.502, "optical_permittivity_zz": 4.155, "gap_ev": {"r2scan": 3.738, "hse06": 4.975, "dielectric_dependent_pbe0": 5.654, "dielectric_dependent_pbe0_with_vibrations": 5.38}, "cations": {"Sc": {"anions_around": 5.958, "median_bond_angstrom": 2.118}, "Ti": {"anions_around": 5.25, "median_bond_angstrom": 1.912}}, "largest_force_left_ev_angstrom": 0.042, "structure_from_learned_potential": {"lattice_angstrom": [[11.194, 0.0, 0.0], [0.0, 11.194, 0.0], [0.0, 0.0, 11.194]], "sites_fractional": [["Ti", 0.1267, 0.4836, 0.1127], ["O", 0.1036, 0.4226, 0.7248], ["O", 0.3774, 0.1799, 0.6146], ["Ti", 0.2595, 0.5096, 0.439], ["Sc", 0.192, 0.5153, 0.8689], ["Ti", 0.7055, 0.3283, 0.7633], ["O", 0.1449, 0.2311, 0.5527], ["Sc", 0.3617, 0.6403, 0.6794], ["Sc", 0.3905, 0.5634, 0.1563], ["O", 0.8763, 0.3945, 0.8379], ["Sc", 0.5484, 0.8163, 0.1576], ["O", 0.3339, 0.4754, 0.7661], ["O", 0.3807, 0.5785, 0.3476], ["Sc", 0.1032, 0.0722, 0.23], ["Sc", 0.921, 0.7101, 0.5822], ["Sc", 0.6598, 0.6688, 0.8653], ["Ti", 0.597, 0.8045, 0.603], ["O", 0.187, 0.3728, 0.9805], ["Sc", 0.8729, 0.2675, 0.1951], ["O", 0.5689, 0.5865, 0.2002], ["O", 0.9154, 0.7448, 0.3937], ["O", 0.9198, 0.5383, 0.5223], ["O", 0.4446, 0.1674, 0.1191], ["Ti", 0.5472, 0.9887, 0.3986], ["O", 0.036, 0.5478, 0.9599], ["O", 0.0083, 0.8618, 0.8194], ["Sc", 0.2509, 0.3196, 0.6732], ["O", 0.1344, 0.0018, 0.41], ["O", 0.5857, 0.3487, 0.2474], ["O", 0.5957, 0.4376, 0.4915], ["O", 0.5313, 0.3592, 0.7382], ["O", 0.2718, 0.2154, 0.8237], ["O", 0.6528, 0.7437, 0.0216], ["O", 0.3859, 0.9452, 0.4219], ["Ti", 0.9463, 0.458, 0.7017], ["O", 0.7293, 0.152, 0.2031], ["O", 0.5574, 0.9848, 0.2363], ["O", 0.5839, 0.9621, 0.5707], ["O", 0.7417, 0.9558, 0.3876], ["Sc", 0.6497, 0.0701, 0.7258], ["O", 0.7476, 0.7621, 0.559], ["O", 0.993, 0.1155, 0.8697], ["O", 0.7052, 0.2016, 0.8479], ["Ti", 0.5686, 0.1881, 0.2289], ["Sc", 0.3246, 0.0144, 0.0525], ["O", 0.83, 0.5974, 0.1503], ["O", 0.5714, 0.788, 0.3852], ["Ti", 0.3301, 0.0832, 0.7587], ["O", 0.7322, 0.5914, 0.3685], ["Sc", 0.1703, 0.8617, 0.7235], ["O", 0.0047, 0.7643, 0.0428], ["O", 0.9929, 0.3717, 0.0999], ["Sc", 0.8646, 0.4836, 0.9917], ["O", 0.8364, 0.6678, 0.9212], ["O", 0.4345, 0.4333, 0.0095], ["Ti", 0.6972, 0.4784, 0.2099], ["O", 0.6568, 0.215, 0.6236], ["O", 0.2652, 0.4265, 0.1956], ["O", 0.2396, 0.6094, 0.0514], ["O", 0.7985, 0.9824, 0.7615], ["O", 0.4763, 0.6357, 0.8453], ["O", 0.8225, 0.3647, 0.6337], ["Sc", 0.5564, 0.5904, 0.4073], ["O", 0.9604, 0.1262, 0.1166], ["O", 0.833, 0.9244, 0.0214], ["O", 0.4861, 0.0318, 0.7971], ["O", 0.1724, 0.7697, 0.3342], ["O", 0.3783, 0.7493, 0.2031], ["Sc", 0.5132, 0.2894, 0.5568], ["Sc", 0.3456, 0.7711, 0.3785], ["Sc", 0.8264, 0.9963, 0.1926], ["Ti", 0.1114, 0.2788, 0.4036], ["O", 0.9874, 0.2099, 0.3302], ["O", 0.1633, 0.6877, 0.8118], ["Sc", 0.2716, 0.0872, 0.4879], ["Ti", 0.0568, 0.864, 0.4006], ["O", 0.3479, 0.8097, 0.7074], ["Sc", 0.9329, 0.5695, 0.3268], ["O", 0.2792, 0.9632, 0.877], ["Sc", 0.7712, 0.4331, 0.4794], ["O", 0.0683, 0.5988, 0.212], ["O", 0.5287, 0.1559, 0.395], ["O", 0.8333, 0.4058, 0.3125], ["Sc", 0.0644, 0.2227, 0.9879], ["Ti", 0.7484, 0.8001, 0.3777], ["O", 0.9769, 0.9338, 0.2669], ["Sc", 0.4446, 0.8624, 0.8524], ["O", 0.6083, 0.811, 0.7631], ["O", 0.9402, 0.6203, 0.7369], ["O", 0.5026, 0.668, 0.5697], ["O", 0.7535, 0.3839, 0.0911], ["O", 0.1096, 0.4474, 0.3963], ["O", 0.2025, 0.1578, 0.0803], ["O", 0.2294, 0.1945, 0.3322], ["Ti", 0.8208, 0.7526, 0.0691], ["O", 0.2247, 0.0133, 0.6492], ["O", 0.3366, 0.4009, 0.5255], ["O", 0.4562, 0.8929, 0.0259], ["Sc", 0.1644, 0.7574, 0.1464], ["Ti", 0.0104, 0.7038, 0.8867], ["Sc", 0.3234, 0.2985, 0.0797], ["O", 0.2515, 0.6389, 0.5324], ["O", 0.2036, 0.9328, 0.1473], ["O", 0.6603, 0.4863, 0.8666], ["Ti", 0.9055, 0.9838, 0.8748], ["O", 0.0585, 0.824, 0.5682], ["O", 0.7477, 0.8182, 0.2094], ["Ti", 0.4876, 0.4676, 0.8588]]}, "structure_after_r2scan": {"lattice_angstrom": [[11.066, -0.022, -0.322], [-0.022, 11.219, -0.188], [-0.322, -0.188, 11.213]], "sites_fractional": [["Ti", 0.1264, 0.4764, 0.1078], ["O", 0.1058, 0.425, 0.7217], ["O", 0.3837, 0.1818, 0.6219], ["Ti", 0.261, 0.4997, 0.4328], ["Sc", 0.1945, 0.5209, 0.8736], ["Ti", 0.7114, 0.3299, 0.7594], ["O", 0.1468, 0.2306, 0.5581], ["Sc", 0.3608, 0.6389, 0.674], ["Sc", 0.389, 0.5505, 0.1545], ["O", 0.8791, 0.3913, 0.8347], ["Sc", 0.5447, 0.7995, 0.159], ["O", 0.332, 0.4811, 0.7654], ["O", 0.381, 0.5641, 0.3446], ["Sc", 0.0991, 0.0675, 0.228], ["Sc", 0.9266, 0.7083, 0.5831], ["Sc", 0.6651, 0.6732, 0.8585], ["Ti", 0.6002, 0.8099, 0.5968], ["O", 0.1703, 0.3685, 0.9655], ["Sc", 0.8667, 0.2693, 0.1888], ["O", 0.5679, 0.5964, 0.1915], ["O", 0.9166, 0.7428, 0.3948], ["O", 0.9287, 0.5369, 0.5193], ["O", 0.4442, 0.1701, 0.1141], ["Ti", 0.5463, 0.9927, 0.3928], ["O", 0.0323, 0.5474, 0.9588], ["O", 0.0043, 0.8628, 0.8301], ["Sc", 0.2589, 0.3231, 0.6784], ["O", 0.1247, 0.008, 0.4191], ["O", 0.5864, 0.363, 0.2544], ["O", 0.5998, 0.4458, 0.5013], ["O", 0.5336, 0.3653, 0.7324], ["O", 0.3062, 0.2296, 0.8394], ["O", 0.6518, 0.747, 0.0154], ["O", 0.3871, 0.9462, 0.4236], ["Ti", 0.9472, 0.4596, 0.7025], ["O", 0.72, 0.1561, 0.2061], ["O", 0.5459, 0.9761, 0.2342], ["O", 0.5896, 0.9658, 0.5687], ["O", 0.7422, 0.9584, 0.3888], ["Sc", 0.6506, 0.0741, 0.7257], ["O", 0.7499, 0.7603, 0.5564], ["O", 0.9928, 0.1117, 0.8633], ["O", 0.7092, 0.2084, 0.8481], ["Ti", 0.5641, 0.203, 0.2322], ["Sc", 0.3265, 0.0115, 0.0638], ["O", 0.8326, 0.5979, 0.152], ["O", 0.5734, 0.7867, 0.3785], ["Ti", 0.3425, 0.0885, 0.7679], ["O", 0.7311, 0.5882, 0.3663], ["Sc", 0.1667, 0.8719, 0.7372], ["O", 0.0083, 0.7639, 0.0518], ["O", 0.987, 0.371, 0.098], ["Sc", 0.8563, 0.4845, 0.9874], ["O", 0.8374, 0.6689, 0.9258], ["O", 0.4348, 0.4358, 0.9997], ["Ti", 0.7006, 0.4897, 0.2045], ["O", 0.6584, 0.2168, 0.6241], ["O", 0.2691, 0.4103, 0.1757], ["O", 0.2409, 0.6017, 0.0507], ["O", 0.7911, 0.9765, 0.7713], ["O", 0.4832, 0.6354, 0.8351], ["O", 0.8232, 0.3677, 0.6267], ["Sc", 0.5571, 0.5872, 0.4067], ["O", 0.9512, 0.1243, 0.1107], ["O", 0.8301, 0.9219, 0.0286], ["O", 0.4954, 0.0275, 0.8021], ["O", 0.1758, 0.7795, 0.3433], ["O", 0.3694, 0.7405, 0.2116], ["Sc", 0.5131, 0.2941, 0.5535], ["Sc", 0.3535, 0.7662, 0.3894], ["Sc", 0.8163, 0.9973, 0.2001], ["Ti", 0.1065, 0.2699, 0.4069], ["O", 0.9778, 0.2022, 0.3279], ["O", 0.1569, 0.6903, 0.8205], ["Sc", 0.2729, 0.0841, 0.4955], ["Ti", 0.0552, 0.8663, 0.4064], ["O", 0.3354, 0.8029, 0.7186], ["Sc", 0.9471, 0.5659, 0.3266], ["O", 0.285, 0.9746, 0.8798], ["Sc", 0.7758, 0.4349, 0.4708], ["O", 0.0827, 0.5936, 0.2164], ["O", 0.5289, 0.1615, 0.3922], ["O", 0.8409, 0.4102, 0.3063], ["Sc", 0.0519, 0.2222, 0.99], ["Ti", 0.7486, 0.8014, 0.3778], ["O", 0.9718, 0.9321, 0.2661], ["Sc", 0.4486, 0.8609, 0.8556], ["O", 0.6047, 0.8096, 0.7561], ["O", 0.9297, 0.6217, 0.7378], ["O", 0.4841, 0.6876, 0.5506], ["O", 0.746, 0.3869, 0.0869], ["O", 0.1086, 0.436, 0.3858], ["O", 0.1986, 0.155, 0.074], ["O", 0.2244, 0.1876, 0.3374], ["Ti", 0.8249, 0.7575, 0.0728], ["O", 0.2323, 0.0154, 0.6563], ["O", 0.3392, 0.3978, 0.5291], ["O", 0.4416, 0.8738, 0.0296], ["Sc", 0.1751, 0.7542, 0.1571], ["Ti", 0.0088, 0.7045, 0.8935], ["Sc", 0.3219, 0.2898, 0.0367], ["O", 0.2454, 0.6292, 0.525], ["O", 0.2037, 0.9334, 0.1533], ["O", 0.6695, 0.49, 0.8706], ["Ti", 0.9039, 0.9837, 0.886], ["O", 0.0601, 0.8286, 0.5752], ["O", 0.7451, 0.8171, 0.2106], ["Ti", 0.4939, 0.4703, 0.8557]]}, "run_times": ["r²SCAN and HSE06 on the channel's crystal in our DFT code (8 atoms): 26 s on 16 vCPUs (Intel Xeon).", "melt, quench and vibrations of the glass with PET-MAD, 6 runs (108 atoms): 1,281 to 2,616 s each on 4 vCPUs (AMD EPYC, Intel Xeon).", "r²SCAN relaxation of the glass in our DFT code, 6 runs (108 atoms): 129 to 663 s each on 16 vCPUs (AMD EPYC, Intel Xeon).", "levels of the glass in our DFT code, once with HSE06 and twice with dielectric-dependent PBE0, 6 runs (108 atoms): 391 to 522 s each on 16 vCPUs (AMD EPYC, Intel Xeon).", "melt and quench of the insulator on the channel with PET-MAD, 10 runs (220 atoms): 527 to 1,508 s each on 16 vCPUs (AMD EPYC, Intel Xeon).", "r²SCAN relaxation of the stack in our DFT code, 10 runs (220 atoms): 136 to 450 s each on 16 vCPUs (AMD EPYC, Intel Xeon)."]}